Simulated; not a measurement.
{"formula": "MnNi", "space_group": "P4/mmm", "property": "relaxed structure and ground state", "method": {"name": "rVV10", "program": "VASP 6.6.1", "in_general": "The crystal is relaxed with density functional theory in VASP, a plane-wave PAW code, using rVV10, a nonlocal van der Waals functional, with spin. DFT starts from a learned potential's guess (PET-MAD or PET-OMat) where that lies near the starting structure, and from the starting structure too where the guess goes far. A few collinear magnetic orders are tried wherever a moment survives, and the relaxation keeps the starting symmetry unless such an order lowers it. All this is at 0 K, for perfectly ordered crystals, without zero-point energy, spin–orbit coupling or a Hubbard U. VASP gives the energies, forces and stresses, and our own optimiser moves the atoms and the cell, with the stress corrected for the finite cutoff.", "caveats": ["This functional's exchange is a GGA's, which makes a magnetic insulator's gap far too narrow, or closes it. In our test rev-vdW-DF2 gave NiCl₂ 1.0 eV, where HSE06 gave 4.2."]}, "notes": ["This functional's exchange is a GGA's, which makes a magnetic insulator's gap far too narrow, or closes it. In our test rev-vdW-DF2 gave NiCl₂ 1.0 eV, where HSE06 gave 4.2."], "caution": "Some of these results are doubtful; see the notes after them.", "structure": {"cell": {"a": 2.55, "c": 3.609}, "sites": [["Mn", "1a", 0, 0, 0], ["Ni", "1d", 0.5, 0.5, 0.5]], "relaxed_in": "rVV10", "starting_structure": "a calculated one from the Open Quantum Materials Database", "before_relaxation": {"space_group": "P4/mmm", "cell": {"a": 2.703, "c": 3.289}, "sites": [["Mn", "1a", 0, 0, 0], ["Ni", "1d", 0.5, 0.5, 0.5]]}}, "values": {"volume_Å3_per_atom": 11.73, "density_g_per_cm3": 8.04, "formation_energy_eV_per_atom": -0.144, "band_gap_eV": 0.0, "magnetic_order": "antiferromagnetic", "net_spin_moment_μB_per_formula_unit": 0.0, "largest_atomic_spin_moment_μB": 2.94}, "notes_on_the_results": {"notes": ["Relaxed MnNi: space group P4/mmm, 2 atoms in the primitive cell, 11.73 Å³ per atom, 8.04 g/cm³", "Neighbours: Mn has 4 Mn at 2.55 Å and 8 Ni at 2.55 Å [cuboctahedron]. Ni has 4 Ni at 2.55 Å and 8 Mn at 2.55 Å [cuboctahedron].", "DFT ends in this structure both from the starting structure and from a learned potential's guess.", "Formation energy: −0.144 eV per atom, from antiferromagnetic γ-Mn (space group I4/mmm, not its usual form) and ferromagnetic fcc Ni (space group Fm-3m).", "Magnetism: antiferromagnetic, with no net moment. Spins are opposed in all of the Mn–Mn pairs at 2.55 Å and in none at 3.61 Å. The spins form alternating (110) layers, 1.8 Å apart. The moments within atomic spheres, whose radii are about 0.4 of each atom's shortest bond and so grow with it, are Mn ±2.94 μB.", "This is the lowest state found from 18 collinear starts. On one structure close to the final one, rougher runs with fewer k-points give the states these energies in meV per Mn, by the share of Mn–Mn pairs that are opposed: this order (all at 2.55 Å and none at 3.61 Å), −369; all at 2.55 Å and 1/3 at 3.61 Å, −262; half at 2.55 Å and all at 3.61 Å, −42; parallel (1.8 μB on Mn), 0. With each relaxed and with the full k-points, this state lies 308 meV per Mn below parallel spins. The list leaves out further states, from +68 up.", "This order's structure is far from that of the state with which it's compared, and no relaxation from it ended with parallel spins, so their difference isn't counted as a coupling.", "Band gap (rVV10): none, so it is a metal. Its electrons could fill whole bands, but these overlap the next by at least 1.57 eV. The density of states at the Fermi level, averaged over about 0.1 eV, is 0.24 per eV per atom."]}, "run_times": {"this_calculation": ["The learned potential PET-OMat, first guess at the structure, which DFT may not use (2 atoms): 12 s on 4 vCPUs (AMD EPYC).", "VASP, rVV10 single point, 27 runs (spin-polarised, light settings): from 12 s (2 atoms, 192 k-points) to 4.2 min (8 atoms, 448 k-points) on 16 vCPUs, summing to 23 min.", "The learned potential PET-OMat, finite-difference Hessian to precondition DFT's relaxation, 15 runs: from 8 s (4 atoms) to 13 s (2 atoms) on 4 vCPUs (AMD EPYC), summing to 2.7 min.", "VASP, rVV10 relaxation, 15 runs: from 94 s (2 atoms, 720 k-points, spin-polarised, 4 steps) to 11 min (4 atoms, 384 k-points, spin-polarised, 13 steps) on 16 vCPUs, summing to 74 min.", "VASP, rVV10 single point with band energies (4 atoms, 2,304 k-points, bands at 228 k-points, spin-polarised): 3.1 min on 16 vCPUs (Intel Xeon).", "Together these used 27 vCPU-hours."]}}